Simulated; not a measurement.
{"material": "amorphous SiO₂/largely crystalline HfO₂ with an oxide layer of 50% Nb and 50% Sn", "family": "dipole layers between amorphous silica and largely crystalline hafnia", "design": {"dopant": "Sn", "codopant": "Nb", "share": 50}, "added_cations_1e14_per_cm2": {"Nb": 3.63, "Sn": 3.63}, "method": "Learned potentials made this structure. NEP89 quenched the two films, and PET-MAD relaxed them, and then, with every mass set to 25 u, melted the middle of the stack at 5000 K, held it at 3200 K for 4.5 ps, cooled it to 1400 K in 9 ps and then to 100 K, and relaxed it. r²SCAN at 500 eV (PAW, Γ point, dipole correction) then relaxed it for up to 12 steps, towards 0.12 eV/Å. Atoms tagged 0 stayed where the potentials put them, and those tagged 2 moved as one body. The undoped stacks' and crystalline oxides' values were calculated beforehand in the DFT code, with the same PAW files. A threshold shift is the vacuum step of a blank, which is the same stack with a layer of HfO₂, less this stack's.", "check_against_measurements": "This method missed its check: for six elements, differences between mean shifts were 0.32 V off, where 0.25 was allowed and predicting no change gives 0.44. That supports a large change's direction, and not its size. The other quantities are unchecked. No measured shift was compared for Nb. No measured shift was compared for Sn.", "limits": "There is no silicon channel, gate metal or fixed charge, and the layer was put at the interface by hand. The potentials have no explicit long-range electrostatics. PET-MAD's energies favour large dipoles more than r²SCAN's do, so it probably exaggerates differences between layers. The slab's free faces can set its gap. The melt's height is fixed by an assumed volume for each oxide, which the added thickness mostly repeats.", "note": "This is one small glass. Its step scatters from glass to glass by 0.6 to 1.2 V, depending on the layer, so only the mean of many is a prediction. A state's shares are as the DFT code divides it among the atoms, and another division would give other shares.", "zero_of_the_shifts": "The blank only adds HfO₂ to HfO₂, which should shift nothing, yet its vacuum step lies 0.26 ± 0.05 V from that of the stack with no layer, for an unknown cause. So the zero of these shifts is unsure by about that much, and those from the blank were mostly more negative than the measured ones. This layer's mean shift is negative from the blank and positive from the stack with no layer, so the calculation doesn't show which way it moves a threshold.", "threshold_shift_of_all_cells_V": {"mean": -0.095, "standard_error": 0.073, "cells": 119, "mean_from_the_stack_with_no_layer": 0.182}, "r2SCAN": {"vacuum_step_hafnia_less_silica_eV": -0.264, "slab_gap_eV": 1.841, "highest_filled_state_shares": {"O": 0.96, "Si": 0.0, "Hf": 0.04, "Nb": 0.0, "Sn": 0.0}, "lowest_empty_state_shares": {"O": 0.54, "Si": 0.04, "Hf": 0.0, "Nb": 0.02, "Sn": 0.4}, "threshold_shift_V": -1.031, "largest_force_left_eV_per_angstrom": 0.092, "dopants": {"Nb": {"effective_coordination_number": 4.27, "oxygen_bond_angstrom": 1.898, "share_of_its_oxygens_on_Si": 0.22, "share_of_its_oxygens_on_Hf": 0.5}, "Sn": {"effective_coordination_number": 4.72, "oxygen_bond_angstrom": 2.016, "share_of_its_oxygens_on_Si": 0.53, "share_of_its_oxygens_on_Hf": 0.35}}, "Si_O_Si_bridges": 41, "oxygens_on_one_Si": 14, "O_O_bonds": 0}, "structure_from_the_learned_potentials": {"cell_angstrom": [10.5, 10.5, 30.0], "elements": "O O Si O O O O Si O O O Si O O O Si O Si Si O O O O O O O Si O Si Si O O O Si O O Si O Si O Si O O O O Si O O Si O Si O O O O Si O O Si O O Si Si O O Si Si O Si Si O O O O Hf O O O O O O O O O Hf Hf O Hf Hf O O Hf O Hf O O O Hf O Hf Hf O O O O O O Hf Hf O O O Hf Hf O O Hf O Hf O O Hf O O O Hf O O O O Hf Hf O Hf O O O Hf O O O O Hf Hf Nb O O Nb O Sn O O O O O O Sn O O O Sn Nb O Nb Sn O O O O O", "tags": "10001001100001100100101100100110101011111001100111110011100001001111001122121112221222121112211211212121222122111212121122221221111222112111212111111111111111111111111111", "positions_angstrom": [[6.679, 9.965, 9.55], [10.329, 9.98, 5.694], [3.38, 1.358, 6.397], [6.757, 5.049, 8.591], [0.855, 9.366, 10.164], [6.169, 8.656, 5.894], [4.841, 9.188, 8.076], [3.998, 8.683, 12.076], [1.489, 6.446, 13.895], [3.032, 5.545, 5.469], [8.821, 7.913, 5.77], [7.364, 7.682, 6.437], [7.902, 3.769, 6.622], [7.048, 7.619, 10.544], [6.893, 3.171, 10.637], [0.332, 0.782, 6.512], [10.494, 8.426, 7.802], [3.941, 2.207, 9.444], [10.331, 9.633, 8.892], [9.469, 2.91, 8.618], [9.145, 4.762, 10.799], [4.723, 3.605, 9.218], [5.468, 5.444, 10.84], [2.944, 2.538, 10.708], [10.488, 4.592, 6.914], [1.016, 7.548, 5.503], [10.061, 3.69, 9.943], [3.54, 8.05, 6.131], [9.413, 3.357, 7.058], [6.197, 6.72, 11.567], [6.377, 1.542, 20.422], [0.295, 0.471, 8.116], [7.599, 1.239, 12.644], [10.304, 8.426, 6.172], [2.45, 8.219, 11.991], [1.853, 0.997, 6.077], [1.08, 9.061, 11.744], [3.39, 4.597, 14.169], [1.742, 4.868, 13.938], [8.647, 1.062, 19.395], [8.582, 5.073, 12.313], [9.912, 2.078, 6.19], [6.963, 6.157, 6.134], [4.84, 0.986, 9.962], [0.827, 4.58, 9.388], [3.625, 4.202, 6.235], [1.872, 6.428, 7.634], [6.521, 1.547, 15.042], [7.554, 8.642, 9.419], [4.337, 9.05, 10.546], [6.033, 4.301, 9.824], [5.057, 7.482, 12.413], [3.558, 1.579, 8.004], [3.666, 2.724, 5.546], [9.728, 5.712, 13.217], [5.092, 9.965, 9.486], [4.158, 9.917, 13.098], [4.324, 0.111, 5.93], [2.386, 6.914, 6.151], [5.187, 4.408, 6.602], [7.48, 7.823, 8.037], [5.589, 0.701, 16.047], [4.714, 9.126, 6.475], [2.556, 3.998, 7.458], [10.446, 8.19, 12.554], [6.978, 2.674, 12.21], [10.473, 7.064, 13.74], [10.388, 2.404, 10.864], [6.7, 4.818, 6.98], [1.29, 4.928, 7.87], [10.024, 9.329, 17.118], [8.96, 9.366, 9.646], [6.469, 5.748, 24.467], [1.219, 8.502, 22.706], [1.352, 7.482, 20.526], [1.21, 5.775, 22.515], [5.46, 9.648, 15.643], [10.106, 1.782, 14.035], [6.559, 6.78, 19.892], [4.723, 8.504, 22.694], [4.721, 0.529, 22.509], [6.469, 0.498, 24.462], [8.939, 1.887, 16.159], [2.966, 5.75, 24.461], [9.971, 9.622, 23.004], [8.217, 1.785, 24.099], [1.058, 8.49, 18.868], [8.218, 7.034, 24.096], [3.211, 5.104, 19.021], [9.76, 3.954, 20.76], [1.284, 5.705, 19.297], [4.719, 1.787, 24.093], [4.717, 3.253, 22.704], [4.821, 2.914, 20.465], [6.528, 3.98, 21.018], [9.968, 8.187, 24.531], [1.103, 0.796, 18.817], [8.091, 2.835, 20.441], [6.466, 8.19, 24.518], [4.69, 8.154, 20.505], [4.718, 7.039, 24.088], [7.959, 4.09, 18.845], [6.466, 2.94, 24.528], [5.167, 9.104, 18.809], [1.214, 3.25, 22.703], [9.966, 5.745, 24.467], [8.225, 8.499, 22.706], [10.075, 10.119, 19.114], [9.964, 4.369, 22.996], [9.965, 2.938, 24.524], [6.527, 9.24, 20.943], [9.94, 9.228, 20.896], [8.172, 7.802, 20.591], [2.965, 4.37, 22.996], [0.069, 3.667, 17.676], [2.972, 8.189, 24.518], [6.754, 0.025, 19.226], [9.972, 0.497, 24.475], [9.888, 5.077, 19.051], [2.954, 9.066, 20.916], [2.966, 2.939, 24.523], [2.972, 9.622, 22.992], [8.224, 0.524, 22.518], [4.72, 5.774, 22.511], [6.708, 7.457, 16.873], [1.217, 1.786, 24.095], [2.973, 0.498, 24.46], [3.05, 4.337, 17.087], [9.815, 6.724, 20.395], [3.885, 1.691, 19.174], [6.624, 5.553, 18.212], [6.469, 4.371, 22.998], [8.215, 3.246, 22.704], [1.216, 7.036, 24.095], [8.276, 9.786, 15.075], [1.74, 6.832, 16.743], [8.216, 5.774, 22.514], [2.766, 0.92, 17.844], [0.788, 4.115, 14.979], [3.151, 4.048, 20.766], [1.214, 0.527, 22.514], [3.314, 6.745, 20.205], [6.475, 9.622, 22.993], [4.839, 8.262, 16.897], [0.126, 2.723, 16.122], [1.653, 4.05, 12.486], [1.258, 0.006, 12.485], [1.351, 8.509, 16.805], [8.051, 3.678, 12.938], [2.921, 0.179, 14.418], [5.129, 4.227, 18.977], [4.179, 7.055, 15.414], [6.163, 0.843, 17.533], [9.918, 7.501, 15.194], [4.531, 6.373, 17.85], [1.504, 1.506, 16.256], [0.792, 1.951, 12.489], [1.743, 9.292, 15.06], [3.034, 9.44, 17.331], [8.181, 8.979, 18.876], [8.569, 8.032, 16.629], [4.233, 5.286, 16.002], [8.739, 6.32, 17.831], [8.271, 0.984, 14.529], [3.611, 3.286, 12.47], [5.466, 2.914, 12.789], [3.997, 1.169, 15.917], [2.569, 1.937, 13.542], [7.342, 6.092, 12.494], [5.946, 4.774, 16.319]]}, "structure_after_r2SCAN": {"cell_angstrom": [10.5, 10.5, 30.0], "elements": "O O Si O O O O Si O O O Si O O O Si O Si Si O O O O O O O Si O Si Si O O O Si O O Si O Si O Si O O O O Si O O Si O Si O O O O Si O O Si O O Si Si O O Si Si O Si Si O O O O Hf O O O O O O O O O Hf Hf O Hf Hf O O Hf O Hf O O O Hf O Hf Hf O O O O O O Hf Hf O O O Hf Hf O O Hf O Hf O O Hf O O O Hf O O O O Hf Hf O Hf O O O Hf O O O O Hf Hf Nb O O Nb O Sn O O O O O O Sn O O O Sn Nb O Nb Sn O O O O O", "tags": "10001001100001100100101100100110101011111001100111110011100001001111001122121112221222121112211211212121222122111212121122221221111222112111212111111111111111111111111111", "positions_angstrom": [[6.77, 9.994, 9.434], [10.329, 9.98, 5.694], [3.38, 1.358, 6.397], [6.757, 5.049, 8.591], [0.932, 9.382, 10.09], [6.169, 8.656, 5.894], [4.841, 9.188, 8.076], [4.1, 8.685, 12.08], [1.668, 6.421, 13.711], [3.032, 5.545, 5.469], [8.821, 7.913, 5.77], [7.364, 7.682, 6.437], [7.902, 3.769, 6.622], [7.014, 7.614, 10.519], [6.982, 3.11, 10.531], [0.332, 0.782, 6.512], [10.494, 8.426, 7.802], [3.973, 2.182, 9.43], [10.331, 9.633, 8.892], [9.469, 2.91, 8.618], [9.135, 4.798, 10.728], [4.723, 3.605, 9.218], [5.559, 5.356, 10.907], [2.981, 2.453, 10.702], [10.488, 4.592, 6.914], [1.016, 7.548, 5.503], [10.069, 3.709, 9.925], [3.54, 8.05, 6.131], [9.413, 3.357, 7.058], [6.25, 6.694, 11.589], [6.784, 1.436, 20.219], [0.295, 0.471, 8.116], [7.868, 1.204, 12.464], [10.304, 8.426, 6.172], [2.561, 8.24, 11.882], [1.853, 0.997, 6.077], [1.187, 9.067, 11.665], [3.622, 4.602, 14.018], [1.962, 4.861, 13.827], [9.034, 0.949, 19.185], [8.652, 5.08, 12.277], [9.912, 2.078, 6.19], [6.963, 6.157, 6.134], [4.927, 0.996, 9.913], [0.839, 4.594, 9.381], [3.625, 4.202, 6.235], [1.872, 6.428, 7.634], [6.83, 1.53, 14.881], [7.585, 8.626, 9.422], [4.527, 9.061, 10.574], [6.075, 4.257, 9.815], [5.094, 7.431, 12.417], [3.558, 1.579, 8.004], [3.666, 2.724, 5.546], [9.861, 5.674, 13.121], [5.18, 9.972, 9.464], [4.272, 9.909, 13.102], [4.324, 0.111, 5.93], [2.386, 6.914, 6.151], [5.187, 4.408, 6.602], [7.48, 7.823, 8.037], [5.942, 0.634, 15.882], [4.714, 9.126, 6.475], [2.556, 3.998, 7.458], [10.568, 8.157, 12.445], [7.139, 2.595, 12.099], [10.646, 7.017, 13.611], [10.421, 2.455, 10.858], [6.7, 4.818, 6.98], [1.29, 4.928, 7.87], [10.389, 9.263, 16.922], [9.014, 9.281, 9.705], [6.884, 5.67, 24.235], [1.634, 8.424, 22.474], [1.777, 7.368, 20.319], [1.626, 5.696, 22.283], [5.856, 9.578, 15.494], [10.381, 1.858, 13.881], [6.954, 6.679, 19.672], [5.138, 8.426, 22.463], [5.137, 0.451, 22.278], [6.885, 0.42, 24.23], [9.261, 1.841, 16.03], [3.382, 5.672, 24.229], [10.387, 9.544, 22.772], [8.632, 1.707, 23.868], [1.438, 8.392, 18.67], [8.633, 6.956, 23.865], [3.6, 4.988, 18.831], [10.174, 3.847, 20.539], [1.688, 5.598, 19.102], [5.134, 1.709, 23.861], [5.133, 3.175, 22.472], [5.227, 2.792, 20.27], [6.936, 3.874, 20.79], [10.384, 8.109, 24.3], [1.458, 0.747, 18.582], [8.497, 2.724, 20.242], [6.882, 8.111, 24.287], [5.104, 8.05, 20.296], [5.134, 6.961, 23.856], [8.367, 3.97, 18.639], [6.882, 2.861, 24.296], [5.552, 9.004, 18.59], [1.63, 3.172, 22.472], [10.381, 5.667, 24.235], [8.64, 8.421, 22.474], [10.47, 10.032, 18.903], [10.379, 4.291, 22.765], [10.381, 2.859, 24.292], [6.947, 9.139, 20.711], [10.298, 9.142, 20.673], [8.577, 7.68, 20.402], [3.381, 4.292, 22.765], [0.482, 3.514, 17.503], [3.387, 8.11, 24.286], [7.15, -0.068, 19.016], [10.387, 0.418, 24.244], [10.29, 4.969, 18.848], [3.365, 8.962, 20.683], [3.382, 2.86, 24.292], [3.387, 9.543, 22.761], [8.64, 0.445, 22.287], [5.135, 5.696, 22.279], [7.054, 7.327, 16.662], [1.632, 1.707, 23.864], [3.388, 0.419, 24.229], [3.416, 4.212, 16.906], [10.219, 6.625, 20.174], [4.281, 1.526, 19.013], [7.002, 5.413, 18.008], [6.884, 4.292, 22.766], [8.63, 3.168, 22.472], [1.631, 6.958, 23.864], [8.619, 9.802, 14.888], [1.975, 6.673, 16.535], [8.631, 5.695, 22.283], [3.159, 0.782, 17.688], [1.07, 4.089, 14.895], [3.548, 3.924, 20.555], [1.63, 0.449, 22.283], [3.728, 6.642, 19.988], [6.891, 9.544, 22.761], [5.196, 8.17, 16.687], [0.468, 2.592, 15.943], [1.855, 4.048, 12.377], [1.347, 0.012, 12.389], [1.672, 8.369, 16.604], [8.1, 3.681, 12.864], [3.052, 0.219, 14.427], [5.517, 4.091, 18.768], [4.479, 6.968, 15.246], [6.555, 0.786, 17.35], [10.155, 7.432, 15.081], [4.898, 6.254, 17.643], [1.856, 1.294, 15.982], [1.062, 1.972, 12.312], [2.023, 9.134, 14.862], [3.383, 9.316, 17.115], [8.573, 8.852, 18.627], [8.898, 7.96, 16.57], [4.59, 5.199, 15.84], [9.1, 6.206, 17.65], [8.58, 0.985, 14.357], [3.816, 3.29, 12.393], [5.612, 2.71, 12.676], [4.346, 1.099, 15.803], [2.797, 1.912, 13.41], [7.446, 6.135, 12.496], [6.31, 4.681, 16.1]]}, "run_times": ["melt and quench of 2 cells with the learned potential PET-MAD, 64 runs (170 atoms): 2,131 to 8,545 s each on 4 vCPUs (AMD EPYC, Intel Xeon).", "r²SCAN relaxation, 128 runs (170 atoms): 104 to 881 s each on 16 vCPUs (AMD EPYC, Intel Xeon).", "HSE06 single point, 3 runs (170 atoms): 659 to 1,040 s each on 16 vCPUs (AMD EPYC, Intel Xeon)."]}